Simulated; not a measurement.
{"formula": "NaNb13O33", "space_group": "C2/m", "property": "spin–orbit splittings at the band edges", "method": {"name": "r²SCAN with spin–orbit coupling", "program": "dft", "known_error": "In our tests on 11 semiconductors with no atom heavier than tellurium, r²SCAN's split-off energies were typically 5% under the measured ones (in Carrier and Wei, arXiv:cond-mat/0403409), while its gaps are usually too narrow, and its spin splittings have had only one test against measurement (Sakano et al., arXiv:1205.3005)."}, "notes": ["The bands, and so the gap, were made self-consistent with spin–orbit coupling, with no atom moved.", "The crystal has an inversion, which with time reversal keeps every level twofold, so no band's spins are split.", "Coordinates of k are in the reciprocal axes of the conventional cell.", "The remaining notes are on the crystal's structure and ground state.", "The gap in r²SCAN is typically 20 to 30% too narrow, by our tests."], "structure": {"cell": {"a": 22.539, "b": 3.815, "c": 15.443, "beta": 91.57}, "sites": [["Na", "2a", 0, 0, 0], ["Nb", "2d", 0, 0.5, 0.5], ["Nb", "4i", 0.208, 0, 0.1262], ["Nb", "4i", 0.2756, 0, 0.3627], ["Nb", "4i", 0.3445, 0, 0.5948], ["Nb", "4i", 0.3634, 0, 0.0313], ["Nb", "4i", 0.4129, 0, 0.8237], ["Nb", "4i", 0.4299, 0, 0.2711], ["O", "2c", 0, 0, 0.5], ["O", "4i", 0.0706, 0, 0.747], ["O", "4i", 0.1102, 0, 0.1636], ["O", "4i", 0.1527, 0, 0.9971], ["O", "4i", 0.1798, 0, 0.4004], ["O", "4i", 0.233, 0, 0.2359], ["O", "4i", 0.249, 0, 0.6375], ["O", "4i", 0.2775, 0, 0.0691], ["O", "4i", 0.3047, 0, 0.4736], ["O", "4i", 0.3181, 0, 0.8884], ["O", "4i", 0.3469, 0, 0.3053], ["O", "4i", 0.371, 0, 0.7127], ["O", "4i", 0.4009, 0, 0.1331], ["O", "4i", 0.4178, 0, 0.5482], ["O", "4i", 0.4311, 0, 0.9543], ["O", "4i", 0.4653, 0, 0.3799], ["O", "4i", 0.488, 0, 0.7906]], "relaxed_in": "r²SCAN", "starting_structure": "a calculated one from the Materials Project"}, "values": {"r²SCAN_gap_without_the_coupling_eV": 2.26, "r²SCAN_gap_with_the_coupling_eV": 2.25, "valence_top_at": "near k = (0.17, 0.5, 0)", "conduction_bottom_at": "zone-boundary point k = (1, 0, 0)", "valence_spin_splitting_meV": 0, "valence_spin_splitting_coefficient_α_eV_Å": 0, "conduction_spin_splitting_meV": 0, "conduction_spin_splitting_coefficient_α_eV_Å": 0}, "ground_state": {"method": "r²SCAN", "program": "dft", "energy_above_hull_meV_per_atom": 8, "magnetic_order": "none"}, "notes_on_the_results": {"notes": ["Without the coupling, neither edge is a threefold level that lies clear of the other bands, so no split-off energy is given."]}, "run_times": {"this_property": ["r²SCAN+SOC single point with band energies (47 atoms, 20 k-points, with a search for the band edges over many further k-points): 75 s on 16 vCPUs (AMD EPYC)."]}}